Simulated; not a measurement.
{"fragment": "Mo(N(CH3)2)4", "formula": "MoC8H24N4", "covered_by": "NH*, 16 in the cell, or 9.1 a nm²", "face": "Mo(110)", "about": "Part of a network of reactions for the thermal atomic layer deposition of Mo on itself. The slab was cut from the crystal at rev-vdW-DF2's lattice (a = 3.149 Å), and is 6.7 Å thick, with its lowest 50% of atoms held. In rev-vdW-DF2's tests of this slab with Cl, CO and an adatom, a finer k-mesh than the energies' moved an energy of adsorption by up to 0.03 eV (1.5%), a wider cell (where the site was the same) by 0.02 eV (0.8%), and more held layers by 0.02 eV (0.9%), where the percentages are of those energies' mean size. ", "method": "Plane-wave PAW DFT in our DFT code. rev-vdW-DF2 made the structures and vibrations, from starts that learned potentials proposed, and r²SCAN+rVV10, optB88-vdW and RPBE are single points on those structures. optB88-vdW is close kin to rev-vdW-DF2, so their agreement shows little. RPBE has no dispersion, so it binds large fragments too weakly, to the slab and to each other. A star marks what is adsorbed. Energies are electronic, with no zero-point energy unless they say so. PET-MAD ran with D3 dispersion. The slab is Mo100, with its lowest 50 atoms held, in a cell of 1.75 nm² by 27.5 Å, with a dipole correction. Its k-mesh is 2×2 shifted for structures and 3×3 for energies, which are extrapolated from a Gaussian smearing of 0.2 eV. Each energy had a search for lower electronic states. rev-vdW-DF2's also tested for a magnet, and the other methods have spin only where it found one. In a bond or a structure the slab's atoms are marked (s) and the layer's (l), and z is from the slab's highest atom under the layer alone. Atoms count as bonded within 1.22 times the sum of their covalent radii plus 0.1 Å, and hollows of different stacking aren't told apart. Wavenumbers are with the slab held still, so by the reduced mass the stretch of a bond to one of its atoms is too low, by up to about half where that atom is much the lighter. The layer is held still too, so the stretch of a heavy atom's bond to one of its light atoms can be several times too low. The layer's copies are spectators, and whatever the equation names is added to them. Every structure has that same count, which stay whole on the slab but are arranged anew, and its energy is taken against the layer alone, as its own search arranged it, which needn't be the lowest way. What is added can squeeze the spectators into the rest of a small cell, which can cost more than on a wide face at this coverage. Only a metal atom that is added, bare or in a complex, may bond to spectators, and not if one of its ligands is their like. Any other bond to one counts as another species, and so as another step. Whether such a layer would form, or last at a process's temperature, isn't tested here.", "the_layer_alone_in_rev-vdW-DF2": {"copies_by_their_bonds": {"N to 3 Mo": 11, "N to 4 Mo": 5}}, "known_errors": ["Against 9 binding energies of H, O and small molecules on Ru, Rh and Ir, derived from measurements, the mean absolute error was 0.33 eV (29% of the mean size) in rev-vdW-DF2, 0.49 (43%) in r²SCAN+rVV10, 0.33 (29%) in optB88-vdW and 0.29 (25%) in RPBE. In rev-vdW-DF2, all of them were too strong. RPBE's error is mostly that of NH₃ and two alkanes, which it binds too weakly or not at all. In rev-vdW-DF2, 7 differences between them of over 0.2 eV (0.61 on average) were 25% off, and 100% had the right sign. So rev-vdW-DF2 missed our pass mark (0.2 eV and 25%, with differences under 50% off and 85% right in sign). Trends between faces are barely tested. No measured case had a halogen, a precursor or a large ligand, or was on Mo or a compound.", "In all 26 whole reactions that were checked against tabulated enthalpies (of metal halides, carbonyls and RuO₄), all four methods put the way from the gaseous precursor to the film too far uphill, by a mean 1.6 to 1.9 eV a molecule (47% to 57% of the mean size). Their spread doesn't show this error, and how it's shared among the steps is unknown.", "That check is of clean faces. Among spectators only two values were checked, water's binding among O on Ru and CO's barrier to burning among O on Rh (with 0.44 of a layer, against the measured 0.5), and the mean absolute error was 0.18 eV (20% of the mean size) in rev-vdW-DF2, 0.33 (37%) in r²SCAN+rVV10, 0.18 (21%) in optB88-vdW and 0.27 (30%) in RPBE. These are too few for a pass.", "A lower arrangement may exist. A fragment that is no step's reactant has seldom had such a start.", "Of 161 random states and tops on covered faces, a search twice as long from another seed found one lower by over 0.1 eV for 29 (18%), by 1.12 eV at most, and only a higher one for 25. It found one for 1 of the 2 that had none.", "In 14 random cases with no spin in the narrower cells, VASP's r²SCAN+rVV10 gave the saddles' heights over their two ends within 0.008 eV of this program's on average (1.0% of their mean size), and 0.04 eV at worst."], "search": "The learned potential PET-MAD relaxed 56 starts, and then 32 changes to the lowest. The starts brought the free molecule down onto the layer or into a hole in it, or took its poses from the clean face, so a lower form may lie behind a barrier. Another learned potential relaxed the lowest again. DFT relaxed 4 of the proposed structures.", "reaction": "Mo(N(CH3)2)4(g) → Mo(N(CH3)2)4*", "its_energy_eV": {"covered": {"rev-vdW-DF2": -1.26, "r²SCAN+rVV10": -1.79, "optB88-vdW": -1.28, "RPBE": 2.77, "range": "4.56 eV, 257% of their mean size (0.53 eV without RPBE)", "signs": "differ, but only by RPBE's"}, "clean": {"rev-vdW-DF2": -4.01, "r²SCAN+rVV10": -4.4, "optB88-vdW": -3.98, "RPBE": -0.48}}, "rise_from_the_clean_face_eV": {"rev-vdW-DF2": 2.74, "r²SCAN+rVV10": 2.61, "optB88-vdW": 2.7, "RPBE": 3.24, "range": "0.63 eV, 22% of their mean size (0.13 eV without RPBE)", "signs": "agree"}, "entrance": "PET-MAD pressed the molecule through the layer onto the slab and lifted it off in several ways, and DFT relaxed only the highest point of the lowest one or two, with the height of its centre held and springs that keep its bonds from stretching far, which can raise it. A point whose layer then moved by over 0.8 Å is passed over, so the easiest way in may be lower. It lay 3.8 Å from the slab, and at -0.29 eV against the free molecule in rev-vdW-DF2. So no clear barrier over the gas was seen, but the potential may hide one further in.", "in_rev-vdW-DF2": {"bonded": "Mo to 3 Mo; N to 1 Mo (×3)", "bonded_on_the_clean_face": "Mo to 4 Mo; N to 1 Mo (×3)", "bonds_to_the_slab_Å": {"Mo1–Mo(s)": [2.77, 2.8, 2.97], "N6–Mo(s)": [2.23], "N15–Mo(s)": [2.25], "N24–Mo(s)": [2.29]}, "own_bonds_Å": {"Mo1–N6": 2.1, "C2–N6": 1.47, "N6–C7": 1.48, "Mo1–N15": 2.08, "C11–N15": 1.48, "N15–C16": 1.48, "Mo1–N24": 2.11, "C20–N24": 1.48, "N24–C25": 1.48, "Mo1–N33": 2.11, "C29–N33": 1.46, "N33–C34": 1.46}, "bader_charge_e": -0.61, "bader_charges_e": {"Mo1": 1.35, "C2": 0.28, "N6": -1.07, "C7": 0.27, "C11": 0.28, "N15": -1.09, "C16": 0.28, "C20": 0.27, "N24": -1.06, "C25": 0.28, "C29": 0.33, "N33": -1.04, "C34": 0.34}, "work_function_eV": {"the_layer_alone": 3.08, "with_it": 2.81}, "wavenumbers_cm-1": "64 65 72 106 110 115 127 157 163 168 174 181 194 197 214 222 225 229 230 236 253 270 279 291 302 308 312 334 341 365 379 445 459 470 483 518 522 527 577 865 889 897 916 986 995 997 1026 1042 1047 1056 1059 1088 1092 1095 1097 1103 1104 1107 1114 1145 1176 1185 1201 1352 1359 1365 1376 1380 1386 1393 1396 1400 1407 1410 1411 1412 1415 1417 1421 1427 1433 1438 1441 1455 1456 1464 1469 2803 2809 2814 2838 2842 2846 2886 2887 2894 2896 2904 2930 2947 2951 2953 2961 2995 3013 3029 3041 3068 3070 3076 3094", "to_the_nearest_spectators_Å": ["H12–H(l) 2.13", "H23–N(l) 2.15", "H21–H(l) 2.18"], "structure_Å": "Mo1 0.00 0.00 2.35; C2 -2.90 0.96 2.77; H3 -3.14 -0.10 2.60; H4 -3.70 1.56 2.27; H5 -2.92 1.19 3.85; N6 -1.62 1.32 2.15; C7 -1.30 2.66 2.69; H8 -2.11 3.37 2.42; H9 -0.36 3.04 2.27; H10 -1.23 2.63 3.80; C11 0.78 -2.76 2.96; H12 0.63 -3.84 2.86; H13 1.74 -2.51 2.50; H14 0.79 -2.49 4.04; N15 -0.32 -2.06 2.27; C16 -1.56 -2.52 2.91; H17 -1.78 -3.54 2.57; H18 -2.41 -1.89 2.62; H19 -1.46 -2.52 4.01; C20 2.87 -0.02 2.94; H21 3.78 0.53 3.25; H22 2.47 -0.53 3.84; H23 3.17 -0.77 2.21; N24 1.90 0.91 2.33; C25 1.97 2.24 2.98; H26 1.15 2.42 3.69; H27 2.91 2.35 3.54; H28 1.93 3.02 2.21; C29 -1.25 -0.20 5.22; H30 -2.05 -0.59 4.59; H31 -1.03 -0.96 5.99; H32 -1.65 0.69 5.76; N33 -0.05 0.13 4.46; C34 0.90 0.62 5.44; H35 1.07 -0.15 6.23; H36 1.87 0.88 5.02; H37 0.51 1.52 5.97; Mo(s) 1.42 0.88 0.10; Mo(s) -0.43 -1.82 0.03; Mo(s) -1.26 0.79 0.01; H(l) 1.94 -5.37 2.16; N(l) 3.53 -2.58 1.12; H(l) 5.56 -0.09 2.16"}, "doubts": ["Some of these results are doubtful; see the notes after them."], "notes_on_the_results": {"doubts": ["In rev-vdW-DF2 1 of 4 starts of Mo(N(CH3)2)4* on the clean face didn't stay as they were. The lowest of those became Mo(N(CH3)2)3* + N(CH3)2*, 0.15 eV above the given state, which may be short-lived."]}, "run_times": ["a search for a fragment's layers with the learned potential PET-MAD (158 atoms): 1,638 s on 16 vCPUs (AMD EPYC).", "anneals by molecular dynamics, and relaxations with a learned potential, and not DFT (132 atoms): 91 s on one shared H100.", "relaxations with a learned potential, and not DFT, 2 runs (132 to 169 atoms): 1 to 2 s each on one shared H100.", "rev-vdW-DF2 relaxation of a slab in our DFT code, 9 runs (132 to 169 atoms): 108 to 2,225 s each on 16 vCPUs (AMD EPYC, Intel Xeon).", "rev-vdW-DF2 single point on a slab in our DFT code, with a search for lower electronic states, 3 runs (132 atoms): 95 to 400 s each on 16 vCPUs (AMD EPYC).", "a search for a fragment's poses with the learned potential PET-MAD (137 atoms): 849 s on 16 vCPUs (AMD EPYC).", "a search for a fragment's poses among spectators with the learned potential PET-MAD (169 atoms): 1,382 s on 16 vCPUs (AMD EPYC).", "a run of our DFT code that needed more memory, 3 runs (132 to 169 atoms): 302 to 400 s each on 16 vCPUs (AMD EPYC, Intel Xeon).", "rev-vdW-DF2 single point on a slab in our DFT code, with a search for lower electronic states, 4 runs (132 to 169 atoms): 439 to 879 s each on 32 vCPUs (AMD EPYC, Intel Xeon).", "r²SCAN+rVV10 single point on a slab in our DFT code, with a search for lower electronic states, 4 runs (132 to 169 atoms): 427 to 834 s each on 16 vCPUs (AMD EPYC, Intel Xeon).", "optB88-vdW single point on a slab in our DFT code, with a search for lower electronic states, 4 runs (132 to 169 atoms): 196 to 301 s each on 16 vCPUs (AMD EPYC, Intel Xeon).", "RPBE single point on a slab in our DFT code, with a search for lower electronic states, 4 runs (132 to 169 atoms): 106 to 537 s each on 16 vCPUs (AMD EPYC, Intel Xeon).", "rev-vdW-DF2 force constants of an adsorbate by finite differences in our DFT code, 7 runs (169 atoms): 1,387 to 4,458 s each on 16 vCPUs (AMD EPYC, Intel Xeon).", "rev-vdW-DF2 relaxation with a molecule's height held in our DFT code, with the learned potential PET-MAD choosing the steps, 2 runs (169 atoms): 1,642 to 3,181 s each on 16 vCPUs (AMD EPYC)."]}